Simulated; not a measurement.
{"formula": "Cr2Pt9Ga", "space_group": "P4/mmm", "property": "electric field gradients and quadrupole couplings", "method": {"name": "r²SCAN", "program": "dft", "known_error": "These runs use the DFT code's usual PAW data, as the ground state did."}, "notes": ["The gradients are for atoms at rest. Vzz is the tensor's principal value of largest size. A site's number counts its element's sites in the structure's order.", "Spin–orbit coupling is left out, which can move the gradients at and beside Pt. In our tests it moved some heavy elements' by next to nothing, and Bi's in Bi₂Se₃ by over half.", "The gradients are those of the magnetic state, whose order, uneven filling of the orbitals or slight distortion can give a site a gradient or an asymmetry that the structure's symmetry forbids. Where it makes a site's atoms differ, the largest is given.", "The remaining notes are on the crystal's structure and ground state.", "r²SCAN puts the magnetic metals Cr, Fe and Co too low in energy beside many of their compounds, so one that has been made can seem unstable, most of all where that element is among its competing phases.", "r²SCAN can give a metal moments that are too large, or that the real one lacks, and can choose the wrong order."], "caution": "Some of these results are doubtful; see the notes after them.", "values": {"sites": {"Cr": {"Vzz_1e21_V_per_m2": null}, "Pt1": {"Vzz_1e21_V_per_m2": -10.7, "asymmetry": 0.0, "Vzz_axis": "along c"}, "Pt2": {"Vzz_1e21_V_per_m2": -4.19, "asymmetry": 0.52, "Vzz_axis": "at right angles to c"}, "Pt3": {"Vzz_1e21_V_per_m2": -4.82, "asymmetry": 0.0, "Vzz_axis": "along c"}, "Pt4": {"Vzz_1e21_V_per_m2": -8.28, "asymmetry": 0.17, "Vzz_axis": "at right angles to c"}, "Ga": {"Vzz_1e21_V_per_m2": 0.0}}}, "structure": {"cell": {"a": 3.9, "c": 11.71}, "sites": [["Cr", "2g", 0, 0, 0.3354], ["Pt", "1c", 0.5, 0.5, 0], ["Pt", "2e", 0, 0.5, 0.5], ["Pt", "2h", 0.5, 0.5, 0.3328], ["Pt", "4i", 0, 0.5, 0.1675], ["Ga", "1a", 0, 0, 0]], "relaxed_in": "r²SCAN", "starting_structure": "a calculated one from the Alexandria database"}, "ground_state": {"method": "r²SCAN", "program": "dft", "energy_above_hull_meV_per_atom": 6, "magnetic_order": "ferromagnetic"}, "notes_on_the_results": {"notes": ["In 10²¹ V/m², Vzz comes out as +0.21 (asymmetry 0.00) at Cr. That isn't given as a value, since it changes much with the k-points.", "At Pt2, a coarser mesh of k-points changes the gradient by 6%.", "At Pt3, a coarser mesh of k-points changes the gradient by 6%.", "By Löwdin's projections in the DFT code, Pt1's d orbitals hold 8.96 electrons, and dxy + dx²−y² − (dxz + dyz)/2 − dz² is +0.06, with z along the axis of Vzz; Pt3's d orbitals hold 8.95 electrons, and dxy + dx²−y² − (dxz + dyz)/2 − dz² is +0.05, with z along the axis of Vzz; Pt4's d orbitals hold 8.96 electrons, and dxy + dx²−y² − (dxz + dyz)/2 − dz² is +0.07, with z along the axis of Vzz. These counts move charge from anions to cations, so they compare only between sites with like neighbours, and to about 0.03 electron. A positive imbalance makes Vzz more positive, but uneven p orbitals, which aren't counted, often outweigh it.", "At Ga, Vzz is under 0.005 in size, and is counted as zero.", "The gradient at Pt1, Pt2, Pt3 and Pt4 is what is left of large parts that cancel.", "We haven't compared a gradient at Pt1, Pt2, Pt3 and Pt4 with measurement, so the known error doesn't cover it."]}, "run_times": {"this_property": ["r²SCAN single point with electric field gradients (12 atoms, 1,024 k-points, spin-polarised): 93 s on 16 vCPUs (Intel Xeon).", "r²SCAN single point with electric field gradients on a coarser k-mesh as a check (12 atoms, 486 k-points, spin-polarised): 2.6 min on 4 vCPUs (Intel Xeon).", "r²SCAN single point (12 atoms, 1,024 k-points, spin-polarised): 66 s on 16 vCPUs (AMD EPYC).", "Together these used 53 vCPU-minutes."]}}